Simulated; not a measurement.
{"formula": "FrCuInF6", "space_group": "Imma", "property": "electric field gradients and quadrupole couplings", "method": {"name": "r²SCAN", "program": "dft", "known_error": "In our tests on 74 crystals, none a known magnet or with a U, 83 quadrupole couplings lay typically 10% from the measured ones, but small ones can be far off, and in four salts with nearly degenerate d orbitals Fe's Mössbauer splittings were mostly 1.6 to 3 times too large."}, "notes": ["The gradients are for atoms at rest. Vzz is the tensor's principal value of largest size. A coupling is the size of eQVzz/h, for the isotope's tabulated quadrupole moment Q (Stone, IAEA, INDC(NDS)-0833, 2021). A site's number counts its element's sites in the structure's order.", "Spin–orbit coupling is left out, which can move the gradients at and beside In. In our tests it moved some heavy elements' by next to nothing, and Bi's in Bi₂Se₃ by over half.", "We haven't compared a gradient at Fr with measurement, so the known error doesn't cover it.", "The gradients are those of the magnetic state, whose order, uneven filling of the orbitals or slight distortion can give a site a gradient or an asymmetry that the structure's symmetry forbids. Where it makes a site's atoms differ, the largest is given. An NQR line leaves out the hyperfine field of that order, which would split it.", "The remaining notes are on the crystal's structure and ground state.", "Nearly all the compounds of Fr from which the hull is built are copies of like elements' compounds, so a missing competing phase is likelier than usual.", "r²SCAN can choose the wrong magnetic order, or give one to a crystal that really has none."], "caution": "The crystal's structure or ground state is in some doubt; see the notes after the results.", "structure": {"cell": {"a": 7.237, "b": 7.848, "c": 10.929}, "sites": [["Fr", "4e", 0, 0.25, 0.6004], ["Cu", "4c", 0.25, 0.25, 0.25], ["In", "4a", 0, 0, 0], ["F", "4e", 0, 0.25, 0.2962], ["F", "4e", 0, 0.25, 0.9252], ["F", "16j", 0.2092, 0.0606, 0.1198]], "relaxed_in": "r²SCAN", "starting_structure": "a guess, made by putting other elements into another crystal's structure, with its cell estimated from like compounds, by learned potentials and a fit to DFT's volumes"}, "values": {"sites": {"Fr": {"Vzz_1e21_V_per_m2": 5.65, "asymmetry": 0.75}, "Cu": {"Vzz_1e21_V_per_m2": 27.7, "asymmetry": 0.0, "Vzz_axis": "towards a neighbouring F", "isotope": "63Cu", "quadrupole_coupling_size_MHz": 147, "highest_NQR_line_MHz": 73.6}, "In": {"Vzz_1e21_V_per_m2": 7.73, "asymmetry": 0.53, "isotope": "115In", "quadrupole_coupling_size_MHz": 144, "highest_NQR_line_MHz": 23.5}, "F1": {"Vzz_1e21_V_per_m2": 15.1, "asymmetry": 0.24}, "F2": {"Vzz_1e21_V_per_m2": 8.6, "asymmetry": 0.39}, "F3": {"Vzz_1e21_V_per_m2": 8.97, "asymmetry": 0.36}}}, "ground_state": {"method": "r²SCAN", "program": "dft", "energy_above_hull_meV_per_atom": 0, "magnetic_order": "antiferromagnetic"}, "notes_on_the_results": {"notes": ["Among the atoms of Cu, Vzz lies along 2 different directions.", "By Löwdin's projections, Cu's d orbitals hold 9.16 electrons, and dxy + dx²−y² − (dxz + dyz)/2 − dz² is +0.78, with z along the axis of Vzz. These counts move charge from anions to cations, so they compare only between sites with like neighbours, and to about 0.03 electron. A positive imbalance makes Vzz more positive, but uneven p orbitals, which aren't counted, often outweigh it.", "The remaining notes are on the crystal's structure and ground state.", "Without a U, the gap in r²SCAN of a compound with moments on an open d shell can be several times too narrow."]}, "run_times": {"this_property": ["r²SCAN single point with electric field gradients (18 atoms, 5×5×5 k-mesh, spin-polarised): 44 s on 16 vCPUs (Intel Xeon).", "r²SCAN single point (18 atoms, 5×5×5 k-mesh, spin-polarised): 57 s on 16 vCPUs (Intel Xeon).", "Together these used 27 vCPU-minutes."]}}